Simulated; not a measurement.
{"material": "amorphous Hf₆₇Si₂₆Al₇ oxynitride with 18% N", "family": "amorphous high-κ oxides", "design": {"base": "Hf", "second": "Si", "second_percent": 26, "third": "Al", "third_percent": 7, "fourth": null, "fourth_percent": 0, "nitrogen": 18}, "nominal_atomic_percent": {"Al": 2.5, "Hf": 23.91, "N": 11.58, "O": 52.74, "Si": 9.28}, "method": "One cell of this glass, which learned potentials quenched from the melt and DFT then relaxed. One cell's values scatter about the glass's. Springs kept the hot anions from pairing. So fast a quench leaves more disorder than a real glass has, and the composition may really crystallise or unmix. VASP then calculated the cells in r²SCAN+rVV10 at one k-point, without spin. A cell counts as relaxed if no force is over 0.15 eV/Å. A learned potential proposes how the ions follow a strain or a field, and directions in which it slides are pinned. That can leave one cell's modulus a fifth too high. The moduli are Voigt's averages, an upper bound. Neighbours are counted within 1.32 times the cation's usual distance to its three nearest anions, and their means are over the cations. The mean bond length averages each kind of bond's median. The formation energy is from the elements' crystals and molecules, whose runs had their own cutoff and k-meshes, with no correction. The electrons' responses are plain r²SCAN's. The spectrum is of independent electrons on a finer mesh, with the empty bands raised by HSE06's shift. Tauc's line is fitted where α is 30,000 to 200,000 per cm, and no gap is given where it ends well below the cells' lowest transitions. The index is at 633 nm, from ε∞ in a finite field, with that spectrum's dispersion.", "check_against_measurements": {"summary": "Against measurements on dense films and bulk glasses of oxides and oxynitrides, this method's mean error, and its root-mean-square error in a change, were: density 1% low and 5% (45 cases); Young's modulus 18% low and 21% (29 cases); index 1% high and 3% (34 cases); dielectric constant κ 3% low and 37% (76 cases); Tauc gap 13% low and 23% (31 cases, and 1 with no value). Over amorphous materials of all sorts, they were 1% high and 2% for 50 bond lengths, and 1% high and 13% for 53 coordination numbers. No formation energy or thermal conductivity was compared.", "properties": {"density": {"bar": "met", "least_change_taken_as_resolved": "12%"}, "Young's modulus": {"bar": "missed, with an error in a change of 21% (23% among films), against a bar of 11% and 64% for predicting no change", "least_change_taken_as_resolved": "26%"}, "refractive index": {"bar": "missed, with an error in a change of 4.1% among films, against a bar of 3.5% and 19% for predicting no change", "least_change_taken_as_resolved": "7%"}, "dielectric constant κ": {"bar": "missed, with an error in a change of 37% (45% among films), against a bar of 15% and 90% for predicting no change", "least_change_taken_as_resolved": "57%"}, "Tauc gap": {"bar": "missed, with an error in a change of 23%, against a bar of 9% and 39% for predicting no change", "least_change_taken_as_resolved": "26%"}, "mean bond length": {"bar": "missed, with an error in a change of 2.7% among films, against a bar of 2% and 22% for predicting no change", "least_change_taken_as_resolved": "4%"}, "mean coordination number": {"bar": "missed, with an error in a change of 13% (15% among films), against a bar of 10% and 69% for predicting no change", "least_change_taken_as_resolved": "17%"}}}, "atoms_in_the_cell": {"Al": 3, "Hf": 23, "N": 11, "O": 52, "Si": 9}, "density_g_per_cm3": 7.357, "youngs_modulus_gpa": 126.582, "mean_coordination": 5.286, "mean_bond_length_angstrom": 2.001, "formation_energy_ev_per_atom": -3.065, "static_dielectric_constant": 17.778, "refractive_index": 2.029, "tauc_gap_ev": 4.433, "bulk_modulus_gpa": 99.577, "shear_modulus_gpa": 49.134, "electronic_dielectric_constant": 3.982, "hse06_gap_between_levels_at_gamma_ev": 4.273, "failures": [], "structure_from_the_learned_potential": {"cubic_cell_side_angstrom": 10.746, "positions_angstrom": {"Al": [[9.504, 7.548, 10.34], [3.827, 9.498, 0.079], [2.484, 1.633, 10.683]], "Hf": [[5.94, 3.392, 7.657], [6.04, 4.692, 0.034], [2.817, 1.089, 2.659], [3.061, 10.73, 8.029], [0.165, 7.271, 5.775], [5.217, 0.943, 9.822], [7.319, 1.056, 3.239], [0.252, 10.664, 9.879], [2.578, 4.644, 1.267], [2.874, 4.512, 5.845], [7.794, 5.85, 5.273], [0.987, 0.921, 5.822], [8.463, 9.363, 5.219], [4.975, 0.487, 5.693], [10.301, 3.849, 6.092], [7.553, 9.752, 0.61], [2.216, 8.35, 2.775], [8.045, 2.189, 9.916], [1.944, 7.801, 9.0], [10.523, 0.276, 2.462], [5.366, 7.388, 1.545], [8.534, 3.953, 2.611], [5.269, 6.716, 7.802]], "N": [[7.853, 2.522, 7.844], [8.061, 10.32, 7.068], [6.425, 10.287, 4.411], [10.745, 4.158, 8.076], [5.978, 2.816, 9.736], [4.567, 9.074, 5.787], [1.132, 0.964, 3.802], [0.864, 5.328, 5.051], [0.767, 6.832, 7.689], [9.34, 5.959, 6.583], [7.06, 0.077, 9.605]], "O": [[3.868, 0.467, 0.663], [4.239, 4.254, 4.409], [7.552, 3.745, 0.869], [3.297, 8.041, 1.01], [3.678, 6.531, 6.294], [6.847, 0.713, 1.431], [4.443, 1.673, 3.835], [9.425, 6.109, 9.437], [2.047, 7.974, 4.85], [1.772, 6.245, 2.529], [8.906, 10.494, 3.645], [9.251, 7.487, 4.113], [6.973, 7.847, 5.232], [1.308, 0.695, 1.044], [9.077, 2.022, 2.684], [1.332, 4.56, 10.479], [5.558, 9.117, 0.614], [10.233, 4.925, 2.614], [4.947, 7.76, 3.486], [1.44, 2.91, 5.943], [6.56, 3.07, 3.277], [7.324, 8.384, 2.324], [0.996, 2.054, 9.782], [3.138, 2.753, 1.131], [3.278, 9.994, 3.026], [3.343, 1.606, 9.161], [0.524, 9.154, 2.48], [9.806, 1.657, 6.218], [8.318, 8.707, 9.676], [4.461, 5.389, 1.162], [4.475, 9.823, 9.178], [7.636, 5.88, 3.064], [6.3, 5.28, 6.401], [6.444, 8.285, 8.036], [9.504, 0.894, 8.88], [2.533, 8.747, 7.313], [0.185, 8.511, 9.959], [1.031, 0.186, 7.83], [9.488, 10.615, 0.626], [6.028, 5.211, 8.833], [9.378, 7.314, 1.309], [3.953, 3.896, 7.278], [2.204, 9.796, 9.826], [8.683, 4.068, 4.764], [1.82, 3.824, 2.962], [10.383, 9.236, 5.777], [5.895, 2.466, 5.656], [2.983, 0.561, 6.038], [6.709, 6.506, 0.424], [9.643, 3.287, 10.396], [5.158, 0.969, 7.602], [3.737, 6.927, 9.074]], "Si": [[8.755, 1.145, 7.421], [5.696, 8.713, 4.58], [3.232, 8.092, 5.978], [8.485, 7.255, 2.628], [10.2, 5.789, 8.086], [7.407, 9.534, 8.484], [0.302, 3.533, 9.66], [5.269, 3.046, 4.263], [0.893, 5.097, 3.379]]}}, "structure_relaxed_by_dft": {"cubic_cell_side_angstrom": 10.698, "positions_angstrom": {"Al": [[9.474, 7.512, 10.278], [3.8, 9.431, 0.089], [2.489, 1.664, 10.665]], "Hf": [[5.868, 3.258, 7.657], [6.028, 4.662, 0.039], [2.789, 1.101, 2.664], [3.122, 0.032, 8.017], [0.155, 7.291, 5.751], [5.264, 0.893, 10.01], [7.212, 1.065, 3.137], [0.288, 10.644, 9.82], [2.583, 4.659, 1.284], [2.796, 4.436, 5.82], [7.738, 5.805, 5.27], [0.909, 0.709, 5.778], [8.4, 9.345, 5.121], [4.916, 0.506, 5.62], [10.253, 3.751, 6.067], [7.575, 9.64, 0.596], [2.233, 8.332, 2.8], [8.066, 2.153, 9.883], [1.944, 7.76, 9.001], [10.455, 0.298, 2.425], [5.34, 7.35, 1.544], [8.522, 3.948, 2.59], [5.226, 6.618, 7.76]], "N": [[7.838, 2.503, 7.806], [8.027, 10.235, 7.007], [6.386, 10.245, 4.365], [0.027, 4.167, 8.022], [6.005, 2.751, 9.74], [4.557, 9.03, 5.778], [1.089, 0.969, 3.772], [0.832, 5.33, 5.052], [0.732, 6.865, 7.659], [9.269, 5.998, 6.565], [7.065, 0.038, 9.544]], "O": [[3.786, 0.418, 0.772], [4.193, 4.251, 4.388], [7.575, 3.753, 0.843], [3.273, 7.996, 1.02], [3.633, 6.476, 6.293], [6.74, 0.716, 1.306], [4.442, 1.687, 3.796], [9.406, 6.046, 9.428], [2.031, 7.962, 4.868], [1.795, 6.235, 2.544], [8.782, 10.413, 3.489], [9.224, 7.503, 4.104], [6.941, 7.805, 5.165], [1.268, 0.746, 1.023], [9.003, 2.006, 2.657], [1.374, 4.595, 10.414], [5.538, 9.091, 0.615], [10.193, 4.978, 2.576], [4.852, 7.701, 3.48], [1.384, 2.837, 5.889], [6.522, 3.103, 3.21], [7.216, 8.343, 2.369], [1.071, 2.081, 9.679], [3.159, 2.773, 1.154], [3.276, 9.972, 3.123], [3.448, 1.591, 9.223], [0.538, 9.126, 2.457], [9.738, 1.594, 6.147], [8.271, 8.63, 9.608], [4.468, 5.368, 1.193], [4.509, 9.812, 9.172], [7.608, 5.863, 3.051], [6.245, 5.235, 6.371], [6.411, 8.188, 7.983], [9.496, 0.881, 8.805], [2.565, 8.716, 7.342], [0.188, 8.495, 9.933], [1.059, 0.165, 7.831], [9.411, 10.647, 0.576], [5.952, 5.098, 8.792], [9.267, 7.445, 1.297], [3.896, 3.821, 7.24], [2.23, 9.748, 9.795], [8.657, 4.045, 4.737], [1.797, 3.806, 2.971], [10.405, 9.363, 5.642], [5.903, 2.459, 5.6], [2.937, 0.509, 5.991], [6.691, 6.493, 0.399], [9.671, 3.255, 10.368], [5.127, 1.003, 7.523], [3.726, 6.855, 9.077]], "Si": [[8.701, 1.11, 7.368], [5.647, 8.666, 4.544], [3.225, 8.054, 5.993], [8.424, 7.254, 2.642], [10.144, 5.784, 8.038], [7.353, 9.46, 8.414], [0.354, 3.549, 9.594], [5.255, 3.071, 4.233], [0.888, 5.1, 3.385]]}}, "run_times": ["melt and quench on the learned potential PET-MAD-S 1.6 (with VASP's single points, to correct its pressure), 6 runs (98 to 101 atoms): 7,273 to 10,725 s each on 4 vCPUs (AMD EPYC).", "r²SCAN+rVV10 relaxation in VASP, 6 runs (98 to 101 atoms): 303 to 1,245 s each on 16 vCPUs (AMD EPYC, Intel Xeon).", "r²SCAN response to a field in VASP, 4 runs (98 to 101 atoms): 749 to 1,607 s each on 16 vCPUs (AMD EPYC, Intel Xeon).", "r²SCAN+rVV10 force constants in VASP, 4 runs (98 to 101 atoms): 537 to 787 s each on 16 vCPUs (AMD EPYC, Intel Xeon).", "r²SCAN+rVV10 elastic constants in VASP, 6 runs (98 to 101 atoms): 821 to 1,549 s each on 16 vCPUs (AMD EPYC, Intel Xeon).", "HSE06 levels in VASP, 4 runs (98 to 101 atoms): 151 to 226 s each on 16 vCPUs (AMD EPYC, Intel Xeon).", "r²SCAN optical spectrum in VASP, 4 runs (98 to 101 atoms): 495 to 1,010 s each on 16 vCPUs (AMD EPYC, Intel Xeon)."]}